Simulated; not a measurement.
{"formula": "Ta3Cr8Al", "space_group": "P3m1", "property": "optical response and colour of a metal", "method": {"name": "r²SCAN", "program": "dft", "known_error": "In our tests on 21 metals, its reflectance near 633 nm missed the measured one by 4 percentage points in the median, but by 19 to 28 in copper, TiN and AuAl₂, and in an earlier test by 38 in VN."}, "notes": ["The spectrum is that of independent particles, without local fields or spin–orbit coupling. The free electrons' damping isn't calculated, but taken as 0.1 eV. The transitions between bands are smeared by 0.1 eV, and their lifetimes, which would smooth peaks and dips, are left out.", "A reflectance is a flat surface's at normal incidence, and the colour is that of its mirror reflection in daylight. They and ε are means over polarisations. The film is free-standing and has that mean ε, and the sunlight is AM1.5G. The sphere is far smaller than the wavelength, and a value for a range is a mean over photon energy.", "The lowest plasmon is taken as the first energy at which ε₁ rises through zero with an ε₂ under 2, or under 5 if that zero is sharp. The strongest peak of energy loss can lie far higher. Over 8 eV ε₁ often grazes zero, so the plasmon can be many eV wide, and another zero could have counted. Its energy hasn't been tested against measurement.", "The remaining notes are on the crystal's structure and ground state.", "r²SCAN puts the magnetic metals Cr, Fe and Co too low in energy beside many of their compounds, so one that has been made can seem unstable, most of all where that element is among its competing phases."], "structure": {"cell": {"a": 4.833, "c": 7.946}, "sites": [["Ta", "1a", 0, 0, 0], ["Ta", "1a", 0, 0, 0.3808], ["Ta", "1b", "1/3", "2/3", 0.5053], ["Cr", "1c", "2/3", "1/3", 0.4423], ["Cr", "1c", "2/3", "1/3", 0.9424], ["Cr", "3d", 0.496, 0.504, 0.1901], ["Cr", "3d", 0.8357, 0.1643, 0.6933], ["Al", "1b", "1/3", "2/3", 0.8779]], "relaxed_in": "r²SCAN", "starting_structure": "a calculated one from the Materials Project"}, "values": {"unscreened_plasma_energy_of_free_electrons_eV": 2.87, "least_unscreened_plasma_energy_over_polarisations_eV": 2.45, "polarisation_of_plasmon_and_onset": "across c", "lowest_plasmon_eV": 21.3, "interband_onset_eV": null, "reflectance_percent": {"450 nm": 62, "550 nm": 61, "633 nm": 60, "650 nm": 60}, "permittivity_at_633_nm": {"ε1": 8.2, "ε2": 35}, "interband_ε2": {"0.5 eV": 72, "0.75 eV": 56, "1 eV": 54, "1.25 eV": 43, "1.5 eV": 37, "2 eV": 35, "3 eV": 25, "5 eV": 12}, "colour_CIELAB": {"L*": 82, "a*": -1, "b*": -1, "C*": 1}, "sunlight_absorbed_by_an_opaque_piece_percent": 38, "daylight_through_a_10_nm_film_percent": 11, "width_of_hyperbolic_range_eV": 0.0, "absorption_of_a_small_sphere_in_water_um2_per_um3": {"400 to 700 nm": 8.2, "700 to 1350 nm": 3.1}, "mean_interband_ε2_from_800_to_2500_nm": 52}, "ground_state": {"method": "r²SCAN", "program": "dft", "energy_above_hull_meV_per_atom": 148, "magnetic_order": "none"}, "notes_on_the_results": {"notes": ["The free electrons' plasma energy is 2.87 eV (3.1 across c and 2.5 along c). The plasmon is given for light polarised across c, where the crystal conducts best. That polarisation's ε₁ first rises through zero at 0.32 eV, but with an ε₂ of 91 that is too damped to count as a plasmon. The lowest zero that is sharp, or has little loss, is the plasmon at 21.30 eV.", "For light polarised across c, the ε₂ of the transitions between bands is already over 1 at 0.3 eV, the lowest energy that is looked at, so no onset is given. A clear window, in which it stays under 1 just above the plasmon, is looked for only where the plasmon lies under 5 eV.", "The absorption of a small sphere of it in water has no strong, clear peak between 0.5 and 5 eV, but rises to 42 μm² per μm³ by 5 eV. The sphere's plasmon needs ε₁ near −3.5 and a small ε₂.", "From 2.48 eV to 2.60 eV, ε₁ is negative for one polarisation and positive for another, and that is the widest of several such stretches. But to count as hyperbolic it has to be larger in size than ε₂ in both, and no such range is 0.05 eV wide. Within that stretch it comes nearest at 2.53 eV, where ε is 0.99 + 32i across c and −1.1 + 34i along c."]}, "run_times": {"this_property": ["r²SCAN single point with independent-particle optics (12 atoms, 450 k-points, 184 bands, k·p interpolation between the k-points): 2.0 min on 4 vCPUs (AMD EPYC)."]}}